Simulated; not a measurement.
{"formula": "CaPd2O4", "space_group": "I4_1/a", "property": "electric field gradients and quadrupole couplings", "method": {"name": "r²SCAN", "program": "dft", "known_error": "In our tests on 74 crystals, none a known magnet or with a U, 83 quadrupole couplings lay typically 10% from the measured ones, but small ones can be far off, and in four salts with nearly degenerate d orbitals Fe's Mössbauer splittings were mostly 1.6 to 3 times too large."}, "notes": ["The gradients are for atoms at rest. Vzz is the tensor's principal value of largest size. A coupling is the size of eQVzz/h, for the isotope's tabulated quadrupole moment Q (Stone, IAEA, INDC(NDS)-0833, 2021).", "The gradients are those of the magnetic state, whose order, uneven filling of the orbitals or slight distortion can give a site a gradient or an asymmetry that the structure's symmetry forbids. Where it makes a site's atoms differ, the largest is given. An NQR line leaves out the hyperfine field of that order, which would split it.", "The remaining notes are on the crystal's structure and ground state.", "Without a U, r²SCAN can turn an insulating oxide or halide with moments into a metal.", "r²SCAN can give a metal moments that are too large, or that the real one lacks, and can choose the wrong order."], "caution": "Some of these results are doubtful; see the notes after them.", "structure": {"origin_choice": 2, "cell": {"a": 5.777, "c": 10.182}, "sites": [["Ca", "4a", 0, 0.25, 0.125], ["Pd", "8d", 0, 0, 0.5], ["O", "16f", 0.153, 0.0446, 0.3285]], "relaxed_in": "r²SCAN", "starting_structure": "a calculated one from the Alexandria database"}, "values": {"sites": {"Ca": {"Vzz_1e21_V_per_m2": 1.29, "asymmetry": 0.0, "isotope": "43Ca", "quadrupole_coupling_size_MHz": 1.27, "highest_NQR_line_MHz": 0.272}, "Pd": {"Vzz_1e21_V_per_m2": null}, "O": {"Vzz_1e21_V_per_m2": 6.82, "asymmetry": 0.82, "Vzz_axis": "at 31° to its shortest bond (to Pd)", "isotope": "17O", "quadrupole_coupling_size_MHz": 4.22, "highest_NQR_line_MHz": 1.15}}}, "ground_state": {"method": "r²SCAN", "program": "dft", "energy_above_hull_meV_per_atom": 90, "magnetic_order": "ferromagnetic"}, "notes_on_the_results": {"notes": ["In 10²¹ V/m², Vzz comes out as +5.85 (asymmetry 0.99) at Pd. That isn't given as a value, since it's what is left of large parts that cancel, on which our codes have disagreed.", "By Löwdin's projections, O's p orbital along the axis of Vzz holds 1.53 electrons, and the two across it 1.68 each on average. These counts move charge from anions to cations, so they compare only between sites with like neighbours, and to about 0.03 electron. In our tests an imbalance of under 0.2 electron followed the gradient poorly.", "At Ca, a coarser mesh of k-points may change the gradient by up to a quarter, or by 0.04 × 10²¹ V/m² where it is small.", "Where the asymmetry is near 1, Vzz's sign and axis say little."]}, "run_times": {"this_property": ["r²SCAN single point with electric field gradients, 2 runs (14 atoms, spin-polarised): 27 s (576 k-points) and 55 s (1,152 k-points) on 16 vCPUs (Intel Xeon).", "r²SCAN single point (14 atoms, 576 k-points, spin-polarised): 53 s on 16 vCPUs (Intel Xeon).", "Together these used 36 vCPU-minutes."]}}